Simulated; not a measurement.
{"material": "amorphous SiO₂/largely crystalline HfO₂ with an oxide layer of 50% Li and 50% Lu", "family": "dipole layers between amorphous silica and largely crystalline hafnia", "design": {"dopant": "Li", "codopant": "Lu", "share": 50}, "added_cations_1e14_per_cm2": {"Li": 3.63, "Lu": 3.63}, "method": "Learned potentials made this structure. NEP89 quenched the two films, and PET-MAD relaxed them, and then, with every mass set to 25 u, melted the middle of the stack at 5000 K, held it at 3200 K for 4.5 ps, cooled it to 1400 K in 9 ps and then to 100 K, and relaxed it. r²SCAN at 500 eV (PAW, Γ point, dipole correction) then relaxed it for up to 12 steps, towards 0.12 eV/Å. Atoms tagged 0 stayed where the potentials put them, and those tagged 2 moved as one body. The undoped stacks' and crystalline oxides' values were calculated beforehand in the DFT code, with the same PAW files. A threshold shift is the vacuum step of a blank, which is the same stack with a layer of HfO₂, less this stack's.", "check_against_measurements": "This method missed its check: for six elements, differences between mean shifts were 0.32 V off, where 0.25 was allowed and predicting no change gives 0.44. That supports a large change's direction, and not its size. The other quantities are unchecked. No measured shift was compared for Li. No measured shift was compared for Lu.", "limits": "There is no silicon channel, gate metal or fixed charge, and the layer was put at the interface by hand. The potentials have no explicit long-range electrostatics. PET-MAD's energies favour large dipoles more than r²SCAN's do, so it probably exaggerates differences between layers. The slab's free faces can set its gap. The melt's height is fixed by an assumed volume for each oxide, which the added thickness mostly repeats.", "note": "This is one small glass. Its step scatters from glass to glass by 0.6 to 1.2 V, depending on the layer, so only the mean of many is a prediction. A state's shares are as the DFT code divides it among the atoms, and another division would give other shares.", "zero_of_the_shifts": "The blank only adds HfO₂ to HfO₂, which should shift nothing, yet its vacuum step lies 0.26 ± 0.05 V from that of the stack with no layer, for an unknown cause. So the zero of these shifts is unsure by about that much, and those from the blank were mostly more negative than the measured ones.", "threshold_shift_of_all_cells_V": {"mean": -0.632, "standard_error": 0.084, "cells": 128, "mean_from_the_stack_with_no_layer": -0.367}, "r2SCAN": {"vacuum_step_hafnia_less_silica_eV": -1.587, "slab_gap_eV": 3.062, "highest_filled_state_shares": {"O": 0.93, "Si": 0.04, "Hf": 0.01, "Li": 0.02, "Lu": 0.0}, "lowest_empty_state_shares": {"O": 0.43, "Si": 0.0, "Hf": 0.57, "Li": 0.0, "Lu": 0.0}, "threshold_shift_V": -0.088, "largest_force_left_eV_per_angstrom": 0.116, "dopants": {"Li": {"effective_coordination_number": 2.7, "oxygen_bond_angstrom": 1.892, "share_of_its_oxygens_on_Si": 0.7, "share_of_its_oxygens_on_Hf": 0.5}, "Lu": {"effective_coordination_number": 4.92, "oxygen_bond_angstrom": 2.191, "share_of_its_oxygens_on_Si": 0.4, "share_of_its_oxygens_on_Hf": 0.53}}, "Si_O_Si_bridges": 40, "oxygens_on_one_Si": 16, "O_O_bonds": 0}, "structure_from_the_learned_potentials": {"cell_angstrom": [10.5, 10.5, 28.0], "elements": "O O O Si O O O Si Si Si O O O O Si O O O O O O O O O O Si Si O O O Si Si O Si O O Si O O O Si Si Si O Si O O Si O O O O O O O O Si O Si O O Si Si O Si O Si Si O Si O O O Hf O O Hf O O Hf O O O Hf O O Hf Hf Hf O O Hf Hf O O O Hf Hf O O O O O O O Hf O Hf Hf Hf O O O O O O O Hf O O Hf O O Hf O Hf O O O Hf Hf O Hf O O O O O O O O Hf Hf O Li O Lu O O O O O Lu Li O O Li Lu Lu Li", "tags": "1001110110101101100000101001101011100010000010100111001000101100001101112212211111121222211122112122221221111212122211112211211111112121122221211111111111111111", "positions_angstrom": [[8.746, 1.069, 13.242], [8.244, 7.063, 5.006], [1.873, 1.411, 6.825], [2.152, 4.535, 10.597], [1.91, 4.772, 12.168], [2.185, 6.039, 9.956], [1.326, 9.439, 7.094], [7.005, 6.395, 10.772], [10.213, 2.824, 9.485], [7.905, 9.722, 8.301], [5.251, 2.797, 12.279], [9.821, 8.393, 6.284], [7.854, 8.202, 14.16], [2.882, 0.187, 12.057], [4.308, 3.884, 6.214], [0.626, 1.35, 13.191], [5.965, 3.106, 9.692], [9.495, 9.501, 8.631], [7.973, 9.884, 5.09], [5.726, 4.216, 5.491], [7.394, 2.097, 5.358], [3.8, 10.243, 7.319], [10.353, 4.269, 15.581], [7.485, 3.846, 7.407], [7.517, 5.97, 9.269], [7.238, 3.66, 5.795], [0.405, 1.994, 6.574], [1.155, 3.493, 9.855], [7.08, 5.702, 14.111], [1.698, 5.361, 7.561], [2.386, 7.537, 15.736], [2.68, 9.256, 7.942], [3.63, 3.949, 10.327], [3.165, 9.571, 10.928], [9.901, 1.836, 10.726], [7.784, 0.582, 7.42], [1.443, 4.853, 6.03], [3.001, 4.612, 5.52], [6.085, 5.159, 11.348], [8.394, 4.509, 5.016], [8.338, 4.94, 8.265], [3.43, 1.327, 7.215], [1.965, 6.646, 8.5], [0.536, 7.417, 8.557], [6.109, 9.4, 10.811], [4.382, 4.26, 7.818], [9.221, 4.099, 9.329], [0.031, 8.687, 7.687], [7.431, 8.528, 7.263], [2.245, 9.627, 9.506], [2.825, 8.349, 14.449], [4.638, 9.778, 10.284], [0.649, 3.451, 5.938], [0.347, 5.81, 5.227], [7.644, 3.048, 11.926], [4.195, 2.248, 6.127], [9.213, 5.822, 5.542], [9.158, 5.789, 7.169], [6.28, 3.507, 11.239], [9.852, 1.128, 5.694], [2.984, 8.111, 11.548], [10.396, 5.822, 15.205], [8.248, 0.815, 5.867], [3.086, 7.684, 7.881], [8.273, 8.459, 5.847], [10.147, 2.132, 7.97], [8.157, 6.769, 13.493], [4.461, 3.295, 9.125], [3.798, 1.894, 8.687], [9.949, 0.847, 12.076], [8.185, 6.659, 11.856], [7.134, 9.845, 9.644], [9.259, 0.977, 20.718], [5.336, 9.814, 21.419], [6.865, 2.934, 14.667], [4.062, 2.671, 22.617], [5.535, 6.135, 21.106], [6.156, 8.159, 16.437], [9.607, 7.843, 20.187], [3.251, 7.719, 18.589], [7.068, 5.879, 17.498], [3.131, 1.762, 17.958], [0.327, 9.726, 18.701], [2.955, 7.697, 22.363], [8.401, 8.591, 17.762], [1.167, 4.347, 20.924], [5.429, 2.601, 21.076], [7.889, 0.935, 22.254], [0.497, 6.344, 20.906], [1.524, 8.154, 16.952], [5.001, 0.734, 14.243], [4.727, 0.597, 18.564], [2.715, 4.35, 22.226], [3.516, 9.652, 22.812], [8.978, 3.78, 20.44], [7.357, 6.687, 20.043], [0.096, 2.546, 21.183], [6.767, 2.359, 16.501], [6.134, 8.083, 21.908], [6.984, 5.922, 22.604], [3.921, 4.254, 20.581], [6.449, 4.32, 20.699], [4.914, 6.489, 18.887], [8.849, 9.456, 22.217], [1.26, 8.292, 21.454], [10.299, 7.699, 18.013], [1.536, 6.894, 19.179], [10.094, 0.843, 14.957], [0.112, 3.612, 17.619], [8.11, 7.556, 21.778], [2.802, 2.583, 14.208], [9.258, 2.604, 22.736], [4.904, 4.016, 16.532], [1.584, 2.68, 22.789], [1.685, 6.106, 22.667], [1.239, 0.688, 21.248], [8.043, 0.824, 15.753], [7.957, 4.809, 18.914], [8.235, 3.311, 17.623], [5.83, 0.683, 17.005], [10.346, 9.785, 20.655], [3.988, 7.724, 20.705], [3.156, 9.714, 18.315], [6.599, 7.759, 18.327], [6.272, 10.492, 22.994], [3.07, 0.65, 14.001], [5.641, 9.302, 19.312], [0.639, 2.335, 19.077], [0.074, 1.813, 16.664], [7.899, 9.283, 15.835], [6.568, 1.467, 13.168], [1.986, 4.243, 17.311], [8.021, 4.248, 22.102], [1.808, 0.314, 15.648], [6.552, 0.873, 20.69], [4.18, 5.613, 14.17], [9.85, 9.516, 15.504], [6.782, 2.687, 22.585], [9.414, 5.98, 22.114], [3.938, 0.875, 20.741], [4.14, 5.963, 22.625], [1.533, 0.601, 17.625], [2.814, 1.071, 22.387], [9.815, 6.78, 16.333], [8.085, 3.98, 13.625], [1.555, 6.205, 15.002], [3.025, 4.231, 15.364], [6.493, 10.247, 12.099], [3.594, 6.878, 16.651], [9.83, 5.516, 18.679], [5.429, 2.529, 18.965], [9.664, 6.161, 13.807], [3.789, 3.83, 18.418], [1.584, 2.967, 12.857], [10.122, 9.853, 11.678], [6.141, 7.755, 10.818], [5.516, 4.652, 13.264], [5.696, 6.077, 15.763], [2.768, 6.686, 12.958], [0.147, 8.899, 10.362]]}, "structure_after_r2SCAN": {"cell_angstrom": [10.5, 10.5, 28.0], "elements": "O O O Si O O O Si Si Si O O O O Si O O O O O O O O O O Si Si O O O Si Si O Si O O Si O O O Si Si Si O Si O O Si O O O O O O O O Si O Si O O Si Si O Si O Si Si O Si O O O Hf O O Hf O O Hf O O O Hf O O Hf Hf Hf O O Hf Hf O O O Hf Hf O O O O O O O Hf O Hf Hf Hf O O O O O O O Hf O O Hf O O Hf O Hf O O O Hf Hf O Hf O O O O O O O O Hf Hf O Li O Lu O O O O O Lu Li O O Li Lu Lu Li", "tags": "1001110110101101100000101001101011100010000010100111001000101100001101112212211111121222211122112122221221111212122211112211211111112121122221211111111111111111", "positions_angstrom": [[8.742, 0.965, 13.16], [8.244, 7.063, 5.006], [1.873, 1.411, 6.825], [2.145, 4.493, 10.57], [1.895, 4.705, 12.142], [2.173, 6.014, 9.958], [1.326, 9.439, 7.094], [6.985, 6.362, 10.703], [10.2, 2.81, 9.474], [7.905, 9.722, 8.301], [5.294, 2.744, 12.207], [9.821, 8.393, 6.284], [7.894, 8.083, 14.048], [2.928, 0.211, 11.982], [4.308, 3.884, 6.214], [0.624, 1.276, 13.099], [5.983, 3.063, 9.632], [9.495, 9.501, 8.631], [7.973, 9.884, 5.09], [5.726, 4.216, 5.491], [7.394, 2.097, 5.358], [3.8, 10.243, 7.319], [10.459, 4.184, 15.41], [7.485, 3.846, 7.407], [7.488, 5.981, 9.201], [7.238, 3.66, 5.795], [0.405, 1.994, 6.574], [1.154, 3.462, 9.826], [7.144, 5.572, 13.968], [1.698, 5.361, 7.561], [2.434, 7.482, 15.577], [2.68, 9.256, 7.942], [3.639, 3.945, 10.315], [3.171, 9.598, 10.855], [9.895, 1.777, 10.674], [7.784, 0.582, 7.42], [1.443, 4.853, 6.03], [3.001, 4.612, 5.52], [6.113, 5.097, 11.272], [8.394, 4.509, 5.016], [8.338, 4.94, 8.265], [3.43, 1.327, 7.215], [1.965, 6.646, 8.5], [0.536, 7.417, 8.557], [6.082, 9.338, 10.766], [4.382, 4.26, 7.818], [9.214, 4.1, 9.338], [0.031, 8.687, 7.687], [7.431, 8.528, 7.263], [2.22, 9.679, 9.473], [2.858, 8.314, 14.295], [4.64, 9.755, 10.192], [0.649, 3.451, 5.938], [0.347, 5.81, 5.227], [7.693, 2.976, 11.84], [4.195, 2.248, 6.127], [9.213, 5.822, 5.542], [9.158, 5.789, 7.169], [6.332, 3.45, 11.168], [9.852, 1.128, 5.694], [2.953, 8.13, 11.426], [10.456, 5.741, 15.037], [8.248, 0.815, 5.867], [3.086, 7.684, 7.881], [8.273, 8.459, 5.847], [10.147, 2.132, 7.97], [8.2, 6.664, 13.367], [4.468, 3.287, 9.112], [3.798, 1.894, 8.687], [9.95, 0.767, 11.999], [8.202, 6.63, 11.733], [7.15, 9.811, 9.655], [9.334, 0.822, 20.532], [5.41, 9.659, 21.233], [6.942, 2.803, 14.594], [4.136, 2.516, 22.431], [5.609, 5.979, 20.92], [6.199, 8.017, 16.284], [9.678, 7.691, 20.008], [3.298, 7.602, 18.417], [7.123, 5.724, 17.326], [3.221, 1.657, 17.759], [0.36, 9.617, 18.525], [3.03, 7.542, 22.177], [8.426, 8.454, 17.63], [1.242, 4.192, 20.738], [5.503, 2.446, 20.89], [7.963, 0.779, 22.068], [0.572, 6.188, 20.72], [1.568, 8.053, 16.803], [5.029, 0.688, 14.207], [4.766, 0.451, 18.381], [2.789, 4.195, 22.04], [3.59, 9.497, 22.626], [9.066, 3.641, 20.262], [7.422, 6.542, 19.859], [0.171, 2.39, 20.997], [6.852, 2.171, 16.402], [6.209, 7.928, 21.722], [7.058, 5.767, 22.418], [3.996, 4.099, 20.395], [6.524, 4.165, 20.513], [4.953, 6.309, 18.693], [8.924, 9.3, 22.031], [1.335, 8.137, 21.268], [10.342, 7.602, 17.833], [1.598, 6.769, 19.002], [10.146, 0.693, 14.852], [0.189, 3.525, 17.438], [8.184, 7.401, 21.592], [2.813, 2.498, 14.097], [9.332, 2.449, 22.55], [4.911, 3.969, 16.333], [1.658, 2.525, 22.602], [1.76, 5.95, 22.481], [1.314, 0.533, 21.062], [8.14, 0.71, 15.684], [8.025, 4.666, 18.726], [8.314, 3.164, 17.472], [5.916, 0.463, 16.859], [10.421, 9.629, 20.469], [4.063, 7.569, 20.519], [3.176, 9.604, 18.182], [6.638, 7.6, 18.157], [6.347, 10.336, 22.808], [3.103, 0.576, 13.936], [5.668, 9.141, 19.133], [0.738, 2.182, 18.882], [0.126, 1.74, 16.503], [7.922, 9.17, 15.717], [6.576, 1.387, 13.082], [2.055, 4.161, 17.167], [8.096, 4.093, 21.916], [1.813, 0.21, 15.532], [6.627, 0.718, 20.504], [4.219, 5.571, 13.996], [9.877, 9.363, 15.42], [6.857, 2.532, 22.398], [9.488, 5.825, 21.928], [4.013, 0.72, 20.554], [4.214, 5.807, 22.439], [1.565, 0.547, 17.515], [2.889, 0.915, 22.201], [9.842, 6.666, 16.172], [8.14, 3.85, 13.541], [1.597, 6.162, 14.843], [3.032, 4.191, 15.178], [6.435, 10.13, 12.093], [3.652, 6.815, 16.467], [9.898, 5.365, 18.489], [5.533, 2.387, 18.752], [9.715, 6.061, 13.642], [3.89, 3.736, 18.217], [1.572, 2.871, 12.768], [10.146, 9.766, 11.636], [6.084, 7.696, 10.769], [5.528, 4.579, 13.137], [5.732, 5.959, 15.596], [2.795, 6.658, 12.798], [0.213, 8.857, 10.314]]}, "run_times": ["melt and quench of 2 cells with the learned potential PET-MAD, 64 runs (160 atoms): 1,886 to 5,383 s each on 4 vCPUs (AMD EPYC, Intel Xeon).", "r²SCAN relaxation, 128 runs (160 atoms): 102 to 1,441 s each on 16 vCPUs (AMD EPYC, Intel Xeon).", "HSE06 single point, 4 runs (160 atoms): 375 to 519 s each on 16 vCPUs (AMD EPYC)."]}